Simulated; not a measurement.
{"material": "amorphous SiO₂/largely crystalline HfO₂ with an oxide layer of 75% Ge and 25% Mg", "family": "dipole layers between amorphous silica and largely crystalline hafnia", "design": {"dopant": "Mg", "codopant": "Ge", "share": 75}, "added_cations_1e14_per_cm2": {"Ge": 5.44, "Mg": 1.81}, "method": "Learned potentials made this structure. NEP89 quenched the two films, and PET-MAD relaxed them, and then, with every mass set to 25 u, melted the middle of the stack at 5000 K, held it at 3200 K for 4.5 ps, cooled it to 1400 K in 9 ps and then to 100 K, and relaxed it. r²SCAN at 500 eV (PAW, Γ point, dipole correction) then relaxed it for up to 12 steps, towards 0.12 eV/Å. Atoms tagged 0 stayed where the potentials put them, and those tagged 2 moved as one body. The undoped stacks' and crystalline oxides' values were calculated beforehand in the DFT code, with the same PAW files. A threshold shift is the vacuum step of a blank, which is the same stack with a layer of HfO₂, less this stack's.", "check_against_measurements": "This method missed its check: for six elements, differences between mean shifts were 0.32 V off, where 0.25 was allowed and predicting no change gives 0.44. That supports a large change's direction, and not its size. The other quantities are unchecked. No measured shift was compared for Ge.", "limits": "There is no silicon channel, gate metal or fixed charge, and the layer was put at the interface by hand. The potentials have no explicit long-range electrostatics. PET-MAD's energies favour large dipoles more than r²SCAN's do, so it probably exaggerates differences between layers. The slab's free faces can set its gap. The melt's height is fixed by an assumed volume for each oxide, which the added thickness mostly repeats.", "note": "This is one small glass. Its step scatters from glass to glass by 0.6 to 1.2 V, depending on the layer, so only the mean of many is a prediction. A state's shares are as the DFT code divides it among the atoms, and another division would give other shares.", "zero_of_the_shifts": "The blank only adds HfO₂ to HfO₂, which should shift nothing, yet its vacuum step lies 0.26 ± 0.05 V from that of the stack with no layer, for an unknown cause. So the zero of these shifts is unsure by about that much, and those from the blank were mostly more negative than the measured ones. This layer's mean shift is negative from the blank and positive from the stack with no layer, so the calculation doesn't show which way it moves a threshold.", "threshold_shift_of_all_cells_V": {"mean": -0.193, "standard_error": 0.07, "cells": 127, "mean_from_the_stack_with_no_layer": 0.063}, "r2SCAN": {"vacuum_step_hafnia_less_silica_eV": -0.704, "slab_gap_eV": 3.931, "highest_filled_state_shares": {"O": 0.94, "Si": 0.03, "Hf": 0.02, "Ge": 0.0, "Mg": 0.01}, "lowest_empty_state_shares": {"O": 0.56, "Si": 0.02, "Hf": 0.21, "Ge": 0.19, "Mg": 0.02}, "threshold_shift_V": -1.202, "largest_force_left_eV_per_angstrom": 0.078, "dopants": {"Ge": {"effective_coordination_number": 4.11, "oxygen_bond_angstrom": 1.78, "share_of_its_oxygens_on_Si": 0.19, "share_of_its_oxygens_on_Hf": 0.62}, "Mg": {"effective_coordination_number": 3.41, "oxygen_bond_angstrom": 1.955, "share_of_its_oxygens_on_Si": 0.43, "share_of_its_oxygens_on_Hf": 0.29}}, "Si_O_Si_bridges": 43, "oxygens_on_one_Si": 10, "O_O_bonds": 0}, "structure_from_the_learned_potentials": {"cell_angstrom": [10.5, 10.5, 29.0], "elements": "O O O O O Si O Si O O O O Si O Si O Si O Si O O O O Si O Si Si Si O Si O O O Si O Si Si O Si Si O O Si O O Si O Si O O O O O O O Si Si O O O O Si O O O O O O Si O O Si O Hf O O O O Hf Hf O O Hf O O Hf O O Hf O Hf O O O O O Hf O Hf O O O O O O O Hf O O O Hf Hf Hf O O Hf O Hf Hf O O O Hf Hf Hf O O O O O O Hf Hf Hf O O Hf O O O O O O Hf Ge O O O O O O O O O Ge O O O Ge O Mg Ge Ge Mg O Ge", "tags": "0001011101010110011000000001011011100000001011011100110001011111101111011222212112112211212122221211222212212112211212122211112221121112111112121111111111111111111111", "positions_angstrom": [[1.98, 3.914, 8.004], [7.871, 2.614, 8.122], [5.545, 5.747, 6.626], [5.735, 8.315, 10.457], [4.013, 0.08, 6.046], [0.676, 1.051, 11.89], [4.138, 6.871, 8.86], [0.294, 4.132, 11.682], [9.98, 6.447, 5.244], [7.961, 6.606, 10.584], [4.756, 4.007, 8.393], [6.896, 1.77, 13.99], [0.583, 4.335, 8.733], [8.219, 9.128, 10.037], [7.204, 7.87, 9.849], [0.914, 9.46, 8.983], [7.845, 2.907, 6.507], [0.01, 2.537, 11.636], [2.21, 10.281, 9.547], [8.814, 4.104, 5.985], [8.344, 1.584, 5.671], [6.611, 7.559, 8.303], [1.002, 4.284, 5.59], [5.262, 9.753, 6.662], [1.362, 9.98, 6.469], [8.335, 0.04, 6.194], [10.143, 5.045, 6.084], [8.533, 10.414, 11.032], [5.351, 8.254, 6.038], [5.545, 6.242, 19.042], [10.037, 10.41, 11.684], [2.798, 0.661, 8.297], [9.546, 5.012, 12.245], [6.681, 0.178, 13.621], [3.169, 2.588, 14.9], [9.176, 7.733, 5.882], [5.084, 4.227, 6.824], [10.095, 8.07, 7.179], [2.203, 3.553, 6.416], [0.196, 9.522, 7.534], [6.27, 3.27, 6.256], [4.989, 9.603, 8.249], [5.522, 5.695, 12.177], [9.394, 0.018, 7.449], [8.474, 1.273, 10.163], [4.37, 5.325, 9.476], [2.123, 1.965, 6.111], [2.863, 5.219, 12.155], [7.467, 10.428, 12.203], [5.598, 5.45, 10.544], [6.756, 10.362, 6.533], [8.835, 9.25, 5.265], [5.37, 7.084, 12.895], [5.166, 10.291, 13.421], [10.26, 2.956, 8.906], [2.582, 0.539, 6.698], [6.294, 7.138, 6.755], [3.275, 9.144, 10.08], [7.734, 7.048, 6.074], [6.447, 7.177, 18.084], [8.19, 3.933, 10.351], [8.17, 5.183, 11.38], [0.112, 7.181, 14.7], [1.647, 4.247, 12.554], [1.823, 0.754, 10.769], [10.331, 5.324, 7.687], [3.106, 5.163, 10.516], [0.589, 4.875, 10.247], [8.739, 2.676, 9.452], [7.017, 5.1, 12.598], [3.7, 4.014, 6.007], [4.551, 8.433, 9.329], [8.767, 9.998, 19.885], [1.839, 7.272, 22.228], [5.337, 0.589, 23.756], [0.089, 0.902, 21.93], [5.336, 3.396, 23.694], [0.003, 10.347, 18.114], [8.84, 2.022, 22.223], [1.647, 0.973, 18.322], [3.734, 2.737, 17.825], [1.837, 0.589, 23.751], [3.553, 3.705, 19.623], [1.737, 10.094, 19.807], [5.34, 8.649, 23.702], [5.34, 7.273, 22.233], [7.073, 10.233, 17.95], [4.94, 2.232, 20.09], [3.59, 9.938, 23.328], [1.864, 7.562, 20.094], [0.091, 9.94, 23.326], [9.034, 2.2, 20.146], [3.588, 0.903, 21.936], [8.839, 5.837, 23.753], [5.334, 5.835, 23.756], [7.093, 8.681, 21.751], [3.26, 9.22, 16.248], [0.089, 6.155, 21.934], [8.788, 0.956, 18.481], [9.88, 4.864, 16.948], [1.837, 5.836, 23.749], [3.588, 6.156, 21.933], [1.835, 3.396, 23.689], [7.088, 6.157, 21.941], [3.539, 0.071, 18.052], [3.582, 3.426, 21.739], [0.086, 4.685, 23.318], [5.386, 9.923, 19.762], [0.088, 8.676, 21.748], [0.021, 2.455, 17.991], [0.057, 3.724, 19.615], [3.585, 4.686, 23.32], [5.338, 2.022, 22.227], [8.823, 4.698, 19.651], [8.841, 7.522, 20.125], [7.09, 9.939, 23.332], [6.077, 4.803, 19.63], [1.838, 2.021, 22.22], [7.205, 8.741, 19.558], [1.842, 8.647, 23.697], [8.837, 3.398, 23.692], [0.084, 3.427, 21.735], [2.294, 6.319, 17.857], [7.051, 8.658, 16.286], [10.494, 8.639, 19.5], [7.073, 2.388, 18.724], [7.087, 3.43, 21.741], [7.089, 0.907, 21.942], [8.84, 8.648, 23.705], [4.08, 5.587, 18.712], [8.727, 8.332, 17.444], [7.087, 4.687, 23.325], [5.393, 1.07, 18.434], [3.474, 9.066, 19.712], [5.3, 7.389, 20.181], [8.844, 0.59, 23.753], [9.591, 6.811, 16.414], [1.718, 4.794, 19.238], [3.367, 8.061, 17.995], [7.461, 9.806, 14.78], [8.47, 1.831, 16.54], [3.597, 8.68, 21.746], [2.453, 7.306, 15.95], [8.84, 7.275, 22.234], [9.543, 3.277, 16.24], [0.295, 2.802, 15.124], [7.727, 6.864, 15.524], [5.532, 3.985, 15.651], [8.04, 3.844, 15.32], [2.768, 4.868, 16.495], [5.091, 8.879, 16.01], [2.674, 8.951, 14.158], [2.433, 6.673, 12.809], [5.678, 1.516, 16.494], [3.869, 3.565, 16.179], [1.885, 0.513, 16.181], [1.356, 0.984, 13.348], [4.304, 4.745, 12.737], [1.784, 7.428, 14.307], [1.891, 2.341, 19.958], [6.892, 5.306, 14.741], [6.854, 2.448, 15.597], [7.433, 3.678, 19.873], [4.323, 8.699, 12.995], [0.476, 7.268, 17.917], [1.653, 1.719, 14.897]]}, "structure_after_r2SCAN": {"cell_angstrom": [10.5, 10.5, 29.0], "elements": "O O O O O Si O Si O O O O Si O Si O Si O Si O O O O Si O Si Si Si O Si O O O Si O Si Si O Si Si O O Si O O Si O Si O O O O O O O Si Si O O O O Si O O O O O O Si O O Si O Hf O O O O Hf Hf O O Hf O O Hf O O Hf O Hf O O O O O Hf O Hf O O O O O O O Hf O O O Hf Hf Hf O O Hf O Hf Hf O O O Hf Hf Hf O O O O O O Hf Hf Hf O O Hf O O O O O O Hf Ge O O O O O O O O O Ge O O O Ge O Mg Ge Ge Mg O Ge", "tags": "0001011101010110011000000001011011100000001011011100110001011111101111011222212112112211212122221211222212212112211212122211112221121112111112121111111111111111111111", "positions_angstrom": [[1.98, 3.914, 8.004], [7.871, 2.614, 8.122], [5.545, 5.747, 6.626], [5.774, 8.333, 10.451], [4.013, 0.08, 6.046], [0.705, 1.009, 11.813], [4.154, 6.862, 8.876], [0.345, 4.087, 11.679], [9.98, 6.447, 5.244], [7.991, 6.572, 10.571], [4.756, 4.007, 8.393], [7.319, 1.729, 13.678], [0.583, 4.335, 8.733], [8.314, 9.052, 9.882], [7.242, 7.834, 9.832], [0.914, 9.46, 8.983], [7.845, 2.907, 6.507], [0.025, 2.497, 11.631], [2.229, 10.262, 9.527], [8.814, 4.104, 5.985], [8.344, 1.584, 5.671], [6.611, 7.559, 8.303], [1.002, 4.284, 5.59], [5.262, 9.753, 6.662], [1.362, 9.98, 6.469], [8.335, 0.04, 6.194], [10.143, 5.045, 6.084], [8.608, 10.332, 10.887], [5.351, 8.254, 6.038], [6.003, 6.012, 18.615], [10.081, 10.356, 11.585], [2.798, 0.661, 8.297], [9.597, 4.975, 12.234], [6.924, 0.152, 13.453], [3.572, 2.447, 14.516], [9.176, 7.733, 5.882], [5.084, 4.227, 6.824], [10.095, 8.07, 7.179], [2.203, 3.553, 6.416], [0.196, 9.522, 7.534], [6.27, 3.27, 6.256], [4.989, 9.603, 8.249], [5.588, 5.634, 12.15], [9.394, 0.018, 7.449], [8.533, 1.219, 10.08], [4.408, 5.298, 9.453], [2.123, 1.965, 6.111], [2.934, 5.123, 12.043], [7.452, 10.25, 11.958], [5.636, 5.448, 10.507], [6.756, 10.362, 6.533], [8.835, 9.25, 5.265], [5.502, 7.046, 12.813], [5.372, 10.336, 13.459], [10.26, 2.956, 8.906], [2.582, 0.539, 6.698], [6.294, 7.138, 6.755], [3.302, 9.137, 10.067], [7.734, 7.048, 6.074], [6.916, 6.893, 17.634], [8.216, 3.898, 10.336], [8.231, 5.145, 11.358], [0.431, 7.202, 14.468], [1.725, 4.17, 12.505], [1.842, 0.797, 10.675], [10.331, 5.324, 7.687], [3.147, 5.001, 10.421], [0.61, 4.86, 10.247], [8.756, 2.652, 9.437], [7.075, 5.004, 12.543], [3.7, 4.014, 6.007], [4.576, 8.42, 9.317], [9.242, 9.782, 19.496], [2.351, 7.032, 21.81], [5.848, 0.35, 23.338], [0.6, 0.663, 21.511], [5.847, 3.157, 23.276], [0.498, 10.164, 17.746], [9.351, 1.782, 21.805], [2.153, 0.799, 17.96], [4.11, 2.563, 17.428], [2.348, 0.35, 23.333], [4.028, 3.521, 19.222], [2.252, 9.895, 19.424], [5.852, 8.41, 23.284], [5.852, 7.034, 21.814], [7.55, 10.045, 17.552], [5.434, 2.02, 19.671], [4.101, 9.698, 22.909], [2.398, 7.338, 19.673], [0.602, 9.7, 22.907], [9.591, 1.959, 19.732], [4.1, 0.664, 21.518], [9.351, 5.597, 23.335], [5.846, 5.596, 23.337], [7.604, 8.442, 21.332], [3.762, 9.084, 15.864], [0.6, 5.916, 21.516], [9.282, 0.744, 18.095], [10.354, 4.725, 16.718], [2.349, 5.596, 23.331], [4.1, 5.917, 21.515], [2.347, 3.157, 23.27], [7.6, 5.918, 21.522], [4.04, -0.119, 17.665], [4.094, 3.186, 21.32], [0.598, 4.446, 22.9], [5.897, 9.684, 19.357], [0.6, 8.437, 21.329], [0.499, 2.29, 17.579], [0.533, 3.547, 19.222], [4.096, 4.446, 22.902], [5.849, 1.782, 21.808], [9.273, 4.48, 19.296], [9.363, 7.293, 19.724], [7.602, 9.7, 22.914], [6.499, 4.564, 19.226], [2.349, 1.782, 21.802], [7.739, 8.482, 19.122], [2.354, 8.408, 23.279], [9.349, 3.158, 23.274], [0.595, 3.188, 21.317], [2.742, 6.174, 17.493], [7.492, 8.521, 15.915], [10.996, 8.478, 19.123], [7.581, 2.177, 18.349], [7.598, 3.191, 21.322], [7.6, 0.667, 21.524], [9.352, 8.409, 23.287], [4.531, 5.388, 18.3], [9.121, 8.15, 17.194], [7.598, 4.447, 22.906], [5.89, 0.841, 18.067], [3.983, 8.855, 19.31], [5.816, 7.154, 19.759], [9.355, 0.351, 23.335], [9.996, 6.653, 16.158], [2.201, 4.607, 18.86], [3.878, 7.874, 17.589], [7.844, 9.767, 14.481], [8.952, 1.647, 16.165], [4.109, 8.44, 21.328], [2.85, 7.216, 15.591], [9.352, 7.036, 21.815], [10.017, 3.131, 16.001], [0.754, 2.792, 14.83], [8.196, 6.764, 15.159], [5.933, 3.848, 15.38], [8.474, 3.755, 15.144], [3.179, 4.75, 16.098], [5.558, 8.597, 15.63], [3.025, 8.91, 13.832], [2.52, 6.624, 12.504], [6.153, 1.346, 16.145], [4.257, 3.43, 15.808], [2.34, 0.412, 15.865], [1.483, 0.811, 13.195], [4.363, 4.691, 12.675], [2.083, 7.429, 14.019], [2.37, 2.151, 19.566], [7.255, 5.183, 14.613], [7.328, 2.332, 15.321], [7.877, 3.482, 19.484], [4.683, 8.766, 12.693], [0.938, 7.149, 17.557], [2.037, 1.625, 14.62]]}, "run_times": ["melt and quench of 2 cells with the learned potential PET-MAD, 64 runs (166 atoms): 1,960 to 6,501 s each on 4 vCPUs (AMD EPYC, Intel Xeon).", "r²SCAN relaxation, 128 runs (166 atoms): 92 to 930 s each on 16 vCPUs (AMD EPYC, Intel Xeon).", "HSE06 single point, 4 runs (166 atoms): 463 to 975 s each on 16 vCPUs (AMD EPYC, Intel Xeon)."]}